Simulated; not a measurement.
{"formula": "Ba2ZrS4", "space_group": "I4/mmm", "property": "relaxed structure and ground state", "method": {"name": "PBE", "program": "dft", "in_general": "The crystal is relaxed with density functional theory in a plane-wave PAW code, using PBE, a GGA functional, with spin. DFT starts from a learned potential's guess (PET-MAD or PET-OMat) where that lies near the starting structure, and from the starting structure too where the guess goes far. A few collinear magnetic orders are tried wherever a moment survives, and the relaxation keeps the starting symmetry unless such an order lowers it. All this is at 0 K, for perfectly ordered crystals, without zero-point energy, spin–orbit coupling, a Hubbard U or long-range dispersion forces."}, "structure": {"cell": {"a": 4.994, "c": 15.804}, "sites": [["Ba", "4e", 0, 0, 0.3583], ["Zr", "2a", 0, 0, 0], ["S", "4c", 0, 0.5, 0], ["S", "4e", 0, 0, 0.1635]], "relaxed_in": "PBE", "starting_structure": "a calculated one from the Materials Project", "before_relaxation": {"space_group": "I4/mmm", "cell": {"a": 4.989, "c": 15.881}, "sites": [["Ba", "4e", 0, 0, 0.3582], ["Zr", "2a", 0, 0, 0], ["S", "4c", 0, 0.5, 0], ["S", "4e", 0, 0, 0.1627]]}}, "values": {"volume_Å3_per_atom": 28.15, "density_g_per_cm3": 4.16, "formation_energy_eV_per_atom": -1.943, "band_gap_eV": 0.61, "least_direct_gap_eV": 0.77, "magnetic_order": "none"}, "notes_on_the_results": {"notes": ["Relaxed Ba₂ZrS₄: space group I4/mmm, 7 atoms in the primitive cell, 28.15 Å³ per atom, 4.16 g/cm³", "Neighbours: Ba has 9 S (1 at 3.08, 4 at 3.35 and 4 at 3.55 Å). Zr has 6 S (4 at 2.50 and 2 at 2.58 Å) [ZrS₆ octahedron]. S1 has 2 Zr at 2.50 Å (180° apart) and 4 Ba at 3.35 Å. S2 has 1 Zr at 2.58 Å and 5 Ba (1 at 3.08 and 4 at 3.55 Å).", "Formation energy: −1.943 eV per atom, from bcc Ba (space group Im-3m), hcp Zr (space group P6_3/mmc) and orthorhombic S₈ (space group Fddd).", "Magnetism: no moments survive from a start with parallel spins.", "Band gap (PBE): 0.61 eV, indirect, from the zone-boundary point k = (0.5, 0.5, 0) to Γ. The least direct gap is 0.77 eV, at Γ. Here k is in the reciprocal axes of the conventional cell."]}, "run_times": {"this_calculation": ["PBE single point, 3 runs (7 atoms): from 7 s (75 k-points, spin-polarised) to 8 s (243 k-points) on 4 vCPUs, summing to 22 s.", "PBE relaxation (7 atoms, 100 k-points, 5 steps): 11 s on 4 vCPUs (AMD EPYC).", "PBE single point with band energies, 2 runs (7 atoms, 147 k-points): 6 s (bands at 7 k-points) and 11 s (bands at 66 k-points) on 4 vCPUs (Intel Xeon).", "Together these used 3.3 vCPU-minutes."]}}